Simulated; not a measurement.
{"formula": "Y6ZnGe2S14", "space_group": "P3", "property": "surface energy and band edges", "of": {"face": "(1 0 -1 0)", "terminations": ["S, with S at 0.43 Å and Y at 1.00 Å beneath it as cut", "S, with S at 0.42 Å and Y at 0.99 Å beneath it as cut"]}, "method": {"name": "r²SCAN on a slab, with HSE06 for the band edges that are marked so", "program": "dft", "known_error": "In our tests on ten faces, ionisation energies were on average 0.4 eV off in HSE06 and 0.8 in r²SCAN, and up to 1.1 and 1.7 too low (MgO), and seven faces' affinities 0.3 and 0.4 eV off on average, and up to 0.9 and 1.2; the surface energy is untested."}, "notes": ["The band edges are the crystal's own, and leave out the face's states in the gap, which either side may hold.", "The cut breaks 13.9 Y–S (2.82 to 3.07 Å) bonds per nm², for the two new faces together.", "The slab's two sides differ, so its energy and stress are their means, and any pair of numbers is in the order of the terminations.", "The slab is bare and stoichiometric. A learned potential (PET-OMat) chose its cut and starting positions, from which r²SCAN relaxed it, with its middle held. A reconstruction may have been missed.", "The remaining notes are on the crystal's structure and ground state.", "The gap in r²SCAN is typically 20 to 30% too narrow, by our tests."], "structure": {"cell": {"a": 9.746, "c": 5.917}, "sites": [["Y", "3d", 0.1428, 0.3592, 0], ["Y", "3d", 0.3591, 0.2178, 0.5086], ["Zn", "1a", 0, 0, 0.2921], ["Ge", "1b", "1/3", "2/3", 0.4222], ["Ge", "1c", "2/3", "1/3", 0.9335], ["S", "1b", "1/3", "2/3", 0.7943], ["S", "1c", "2/3", "1/3", 0.3043], ["S", "3d", 0.1015, 0.251, 0.5592], ["S", "3d", 0.0963, 0.5727, 0.2647], ["S", "3d", 0.2483, 0.1457, 0.0785], ["S", "3d", 0.5227, 0.0965, 0.7744]], "relaxed_in": "r²SCAN", "starting_structure": "a calculated one from the Materials Project", "slab": {"atoms": 69, "thickness_A": 25.3, "surface_cell": {"a": 5.92, "b": 9.75, "gamma": 90.0}}}, "values": {"mean_surface_energy_J_per_m2": 0.67, "ionisation_energy_eV": [6.19, 6.37], "electron_affinity_eV": [3.77, 3.94], "ionisation_energy_hse06_eV": [6.56, 6.74], "electron_affinity_hse06_eV": [3.52, 3.7], "filled_surface_states_above_valence_top_eV": 0.43, "mean_tensile_surface_stress_averaged_over_directions_N_per_m": 1.5, "outer_atoms_move_out_from_slab_middle_A": [{"S": -0.1}, {"S": 0.04}]}, "ground_state": {"method": "r²SCAN", "program": "dft", "energy_above_hull_meV_per_atom": 11, "magnetic_order": "none"}, "notes_on_the_results": {"notes": ["Another cut of this face gives 0.68 J/m², as the mean of its two sides."]}, "run_times": {"this_property": ["The learned potential PET-OMat, first guess at the structure, which DFT may not use (23 atoms): 9 s on 4 vCPUs (Intel Xeon).", "The learned potential PET-OMat, screening and relaxations of candidate slabs, 5 runs (at most 128 atoms): from 72 s (1 face) to 6.0 min (13 faces) on 16 vCPUs (AMD EPYC), summing to 13 min.", "r²SCAN single point, 30 runs: from 7 s (46 atoms, 18 k-points) to 14 min (138 atoms, 30 k-points, cell with vacuum) on 16 vCPUs (AMD EPYC), summing to 77 min.", "r²SCAN single point, 5 runs (23 atoms): from 18 s (36 k-points) to 38 s (42 k-points) on 4 vCPUs, summing to 2.2 min.", "r²SCAN relaxation in a fixed cell, 4 runs (cell with vacuum): from 33 s (46 atoms, 6 k-points, 7 steps) to 2.7 min (138 atoms, 4 k-points, 7 steps) on 16 vCPUs (AMD EPYC), summing to 5.5 min.", "r²SCAN single point with band energies, 2 runs (cell with vacuum): 1.9 min (69 atoms, 12 k-points, bands at 22 k-points) and 4.8 min (138 atoms, 6 k-points, bands at 14 k-points) on 16 vCPUs (AMD EPYC).", "r²SCAN single point with band energies, 2 runs (23 atoms, bands at 1 k-point): 12 s (18 k-points) and 13 s (24 k-points) on 4 vCPUs (AMD EPYC).", "HSE06 single point with band energies (23 atoms, 24 k-points, bands at 3 k-points): 77 s on 16 vCPUs (AMD EPYC).", "HSE06 single point, 2 runs (cell with vacuum): 1.7 min (46 atoms, 6 k-points) and 4.0 min (92 atoms, 4 k-points) on 16 vCPUs (AMD EPYC).", "Together these used 30 vCPU-hours.", "These runs were for 9 cuts of its faces together."]}}